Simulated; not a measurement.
{"material": "amorphous Al₀.₈Zr₀.₂O₁.₃₇N₀.₁₅ on GaN", "family": "amorphous insulators on GaN and silicon carbide", "design": {"channel": "GaN", "host": "Al", "guest": "Zr", "share": 0.2, "nitrogen": 0.1}, "what": "one periodic stack of amorphous Al₀.₈Zr₀.₂O₁.₃₇N₀.₁₅ and GaN(0001), with two interfaces", "formula": "Al40Ga120Zr10H18N128O77", "method": "Quenched from the melt with the learned potential PET-MAD, and partly relaxed in r²SCAN with the channel's inner planes held. The barriers use this stack's line-up, HSE06 edges for the channel, and dielectric-dependent PBE0 edges for the vibrating glass. The channel is two mirrored halves, whose backs are capped with hydrogen and face each other across a gap.", "check_against_measurements": {"summary": "Barriers for holes were compared with 18 photoemission values from three groups, mostly of simple oxides on GaN. A change of insulator within one group's values was 0.63 eV off, against 1.03 eV for predicting no change, but among the metal oxides alone it was hardly better than predicting no change. Barriers for electrons failed the same check (1.6 eV off, no better than no change), and oxynitrides, the interface's own dipole and the other properties are unchecked.", "properties": {"barrier for holes": {"bar": "missed, with an error in a change of 0.63 eV, where 0.5 was allowed and predicting no change gives 1.03", "least_change_taken_as_resolved": "0.65 eV"}}, "failed": {"barrier for electrons": "an error in a change of 1.63 eV, against a bar of 0.50 and 1.60 for predicting no change"}}, "caveats": ["The hybrid's gaps of these glasses can miss those of real films by about 2 eV either way. Silica's is 9.9 eV against a measured 8.9 (Afanas'ev and Stesmans, 2000), and MgO's barriers on GaN are 2.3 eV for holes and 0.1 for electrons, against a measured 1.2 and 2.8 (Supardan and colleagues, 2019)."], "caution": "Some of these results are doubtful; see the notes after them.", "against_photoemission": "This very pair wasn't compared. In the check's Al₂O₃ on GaN, the insulator's conduction edge over the channel's valence edge is 0.13 eV above the median of 3 series of measurements (whose values span 0.8 eV), and the barrier for holes is within 0.1 eV of the median of 2 series of measurements (whose values span 0.8 eV). Nitrogen moves the valence edge, and this design may miss by another amount.", "quench_ps": 13.8, "barriers_ev": {"electrons": 2.519, "holes": 0.474}, "r2scan_gap_at_one_k_point_ev": 1.342, "largest_force_left_ev_angstrom": 0.118, "structure_from_learned_potential": {"lattice_angstrom": [[9.567, 5.524, 0.0], [-9.567, 5.524, 0.0], [0.0, 0.0, 46.126]], "sites_fractional": [["Ga", 0.0021, 0.4973, 0.6079], ["Ga", 0.1693, 0.8313, 0.6077], ["Ga", 0.0046, 0.9969, 0.6064], ["Ga", 0.1712, 0.3311, 0.6067], ["Ga", 0.3358, 0.6672, 0.6088], ["Ga", 0.3373, 0.1693, 0.604], ["Ga", 0.5048, 0.4983, 0.6089], ["Ga", 0.6731, 0.8305, 0.6077], ["Ga", 0.4988, 0.0016, 0.6094], ["Ga", 0.6684, 0.3242, 0.6098], ["Ga", 0.8339, 0.6633, 0.6089], ["Ga", 0.8401, 0.1644, 0.6072], ["N", 0.1698, 0.6652, 0.5939], ["N", 0.3333, 0.9978, 0.5935], ["N", 0.1681, 0.1656, 0.5925], ["N", 0.3379, 0.5008, 0.5952], ["N", 0.5047, 0.8351, 0.5961], ["N", 0.5089, 0.3358, 0.594], ["N", 0.6692, 0.6626, 0.594], ["N", 0.8378, 0.9981, 0.5935], ["N", 0.6697, 0.1601, 0.5945], ["N", 0.8317, 0.4945, 0.5952], ["N", 0.0012, 0.8277, 0.5945], ["N", 0.0048, 0.3329, 0.5941], ["Ga", 0.1671, 0.6663, 0.5519], ["Ga", 0.3333, 0.9989, 0.5514], ["Ga", 0.1663, 0.1666, 0.5508], ["Ga", 0.3344, 0.5006, 0.5522], ["Ga", 0.5008, 0.834, 0.5527], ["Ga", 0.5025, 0.335, 0.5518], ["Ga", 0.6672, 0.6659, 0.5519], ["Ga", 0.8337, 0.9998, 0.5516], ["Ga", 0.6668, 0.1658, 0.5522], ["Ga", 0.8325, 0.499, 0.5526], ["Ga", 1.0, 0.8321, 0.5519], ["Ga", 0.0005, 0.3335, 0.5517], ["N", 0.0, 0.5, 0.5381], ["N", 0.1667, 0.8333, 0.5381], ["N", 0.0, 0.0, 0.5381], ["N", 0.1667, 0.3333, 0.5381], ["N", 0.3333, 0.6667, 0.5381], ["N", 0.3333, 0.1667, 0.5381], ["N", 0.5, 0.5, 0.5381], ["N", 0.6667, 0.8333, 0.5381], ["N", 0.5, 0.0, 0.5381], ["N", 0.6667, 0.3333, 0.5381], ["N", 0.8333, 0.6667, 0.5381], ["N", 0.8333, 0.1667, 0.5381], ["Ga", 0.0, 0.5, 0.4957], ["Ga", 0.1667, 0.8333, 0.4957], ["Ga", 0.0, 0.0, 0.4957], ["Ga", 0.1667, 0.3333, 0.4957], ["Ga", 0.3333, 0.6667, 0.4957], ["Ga", 0.3333, 0.1667, 0.4957], ["Ga", 0.5, 0.5, 0.4957], ["Ga", 0.6667, 0.8333, 0.4957], ["Ga", 0.5, 0.0, 0.4957], ["Ga", 0.6667, 0.3333, 0.4957], ["Ga", 0.8333, 0.6667, 0.4957], ["Ga", 0.8333, 0.1667, 0.4957], ["N", 0.1667, 0.6667, 0.4818], ["N", 0.3333, 1.0, 0.4818], ["N", 0.1667, 0.1667, 0.4818], ["N", 0.3333, 0.5, 0.4818], ["N", 0.5, 0.8333, 0.4818], ["N", 0.5, 0.3333, 0.4818], ["N", 0.6667, 0.6667, 0.4818], ["N", 0.8333, 1.0, 0.4818], ["N", 0.6667, 0.1667, 0.4818], ["N", 0.8333, 0.5, 0.4818], ["N", 0.0, 0.8333, 0.4818], ["N", 1.0, 0.3333, 0.4818], ["Ga", 0.1667, 0.6667, 0.4394], ["Ga", 0.3333, 1.0, 0.4394], ["Ga", 0.1667, 0.1667, 0.4394], ["Ga", 0.3333, 0.5, 0.4394], ["Ga", 0.5, 0.8333, 0.4394], ["Ga", 0.5, 0.3333, 0.4394], ["Ga", 0.6667, 0.6667, 0.4394], ["Ga", 0.8333, 1.0, 0.4394], ["Ga", 0.6667, 0.1667, 0.4394], ["Ga", 0.8333, 0.5, 0.4394], ["Ga", 0.0, 0.8333, 0.4394], ["Ga", 1.0, 0.3333, 0.4394], ["N", 0.0, 0.5, 0.4255], ["N", 0.1667, 0.8333, 0.4255], ["N", 0.0, 0.0, 0.4255], ["N", 0.1667, 0.3333, 0.4255], ["N", 0.3333, 0.6667, 0.4255], ["N", 0.3333, 0.1667, 0.4255], ["N", 0.5, 0.5, 0.4255], ["N", 0.6667, 0.8333, 0.4255], ["N", 0.5, 0.0, 0.4255], ["N", 0.6667, 0.3333, 0.4255], ["N", 0.8333, 0.6667, 0.4255], ["N", 0.8333, 0.1667, 0.4255], ["Ga", 0.0, 0.5, 0.3831], ["Ga", 0.1667, 0.8333, 0.3831], ["Ga", 0.0, 0.0, 0.3831], ["Ga", 0.1667, 0.3333, 0.3831], ["Ga", 0.3333, 0.6667, 0.3831], ["Ga", 0.3333, 0.1667, 0.3831], ["Ga", 0.5, 0.5, 0.3831], ["Ga", 0.6667, 0.8333, 0.3831], ["Ga", 0.5, 0.0, 0.3831], ["Ga", 0.6667, 0.3333, 0.3831], ["Ga", 0.8333, 0.6667, 0.3831], ["Ga", 0.8333, 0.1667, 0.3831], ["N", 0.1667, 0.6667, 0.3692], ["N", 0.3333, 1.0, 0.3692], ["N", 0.1667, 0.1667, 0.3692], ["N", 0.3333, 0.5, 0.3692], ["N", 0.5, 0.8333, 0.3692], ["N", 0.5, 0.3333, 0.3692], ["N", 0.6667, 0.6667, 0.3692], ["N", 0.8333, 1.0, 0.3692], ["N", 0.6667, 0.1667, 0.3692], ["N", 0.8333, 0.5, 0.3692], ["N", 0.0, 0.8333, 0.3692], ["N", 1.0, 0.3333, 0.3692], ["H", 0.3333, 1.0, 0.3471], ["H", 0.1667, 0.1667, 0.3471], ["H", 0.3333, 0.5, 0.3471], ["H", 0.5, 0.8333, 0.3471], ["H", 0.6667, 0.6667, 0.3471], ["H", 0.6667, 0.1667, 0.3471], ["H", 0.8333, 0.5, 0.3471], ["H", 0.0, 0.8333, 0.3471], ["H", 1.0, 0.3333, 0.3471], ["Ga", 0.0043, 0.5004, 0.0029], ["Ga", 0.1775, 0.8346, 0.9997], ["Ga", 0.0016, 0.0022, 0.0017], ["Ga", 0.1651, 0.3356, 0.9994], ["Ga", 0.3435, 0.6708, 0.9993], ["Ga", 0.3358, 0.1713, 0.0002], ["Ga", 0.5103, 0.5096, 0.9977], ["Ga", 0.6757, 0.843, 0.9973], ["Ga", 0.5044, 0.0019, 0.0001], ["Ga", 0.6653, 0.3313, 0.0006], ["Ga", 0.8413, 0.6682, 0.0013], ["Ga", 0.8326, 0.169, 0.002], ["N", 0.1738, 0.6671, 0.0144], ["N", 0.336, 0.0041, 0.0136], ["N", 0.1692, 0.1712, 0.0137], ["N", 0.3376, 0.4995, 0.0117], ["N", 0.5075, 0.8365, 0.0144], ["N", 0.5016, 0.3394, 0.0134], ["N", 0.6757, 0.6743, 0.0131], ["N", 0.8372, 0.0046, 0.0147], ["N", 0.6668, 0.1692, 0.0152], ["N", 0.8345, 0.4978, 0.0146], ["N", 0.0084, 0.8357, 0.013], ["N", 0.0023, 0.3339, 0.0149], ["Ga", 0.1686, 0.6673, 0.0566], ["Ga", 0.3339, 0.0005, 0.0562], ["Ga", 0.1674, 0.1678, 0.0563], ["Ga", 0.3343, 0.5001, 0.0554], ["Ga", 0.5015, 0.8339, 0.0561], ["Ga", 0.5002, 0.3348, 0.056], ["Ga", 0.6674, 0.6682, 0.0557], ["Ga", 0.8326, 0.9995, 0.0566], ["Ga", 0.6661, 0.1668, 0.0569], ["Ga", 0.8328, 0.4991, 0.0568], ["Ga", 0.0015, 0.8335, 0.0563], ["Ga", 0.0004, 0.3329, 0.057], ["N", 0.0, 0.5, 0.0702], ["N", 0.1667, 0.8333, 0.0702], ["N", 0.0, 0.0, 0.0702], ["N", 0.1667, 0.3333, 0.0702], ["N", 0.3333, 0.6667, 0.0702], ["N", 0.3333, 0.1667, 0.0702], ["N", 0.5, 0.5, 0.0702], ["N", 0.6667, 0.8333, 0.0702], ["N", 0.5, 0.0, 0.0702], ["N", 0.6667, 0.3333, 0.0702], ["N", 0.8333, 0.6667, 0.0702], ["N", 0.8333, 0.1667, 0.0702], ["Ga", 0.0, 0.5, 0.1126], ["Ga", 0.1667, 0.8333, 0.1126], ["Ga", 0.0, 0.0, 0.1126], ["Ga", 0.1667, 0.3333, 0.1126], ["Ga", 0.3333, 0.6667, 0.1126], ["Ga", 0.3333, 0.1667, 0.1126], ["Ga", 0.5, 0.5, 0.1126], ["Ga", 0.6667, 0.8333, 0.1126], ["Ga", 0.5, 0.0, 0.1126], ["Ga", 0.6667, 0.3333, 0.1126], ["Ga", 0.8333, 0.6667, 0.1126], ["Ga", 0.8333, 0.1667, 0.1126], ["N", 0.1667, 0.6667, 0.1265], ["N", 0.3333, 1.0, 0.1265], ["N", 0.1667, 0.1667, 0.1265], ["N", 0.3333, 0.5, 0.1265], ["N", 0.5, 0.8333, 0.1265], ["N", 0.5, 0.3333, 0.1265], ["N", 0.6667, 0.6667, 0.1265], ["N", 0.8333, 1.0, 0.1265], ["N", 0.6667, 0.1667, 0.1265], ["N", 0.8333, 0.5, 0.1265], ["N", 0.0, 0.8333, 0.1265], ["N", 1.0, 0.3333, 0.1265], ["Ga", 0.1667, 0.6667, 0.1689], ["Ga", 0.3333, 1.0, 0.1689], ["Ga", 0.1667, 0.1667, 0.1689], ["Ga", 0.3333, 0.5, 0.1689], ["Ga", 0.5, 0.8333, 0.1689], ["Ga", 0.5, 0.3333, 0.1689], ["Ga", 0.6667, 0.6667, 0.1689], ["Ga", 0.8333, 1.0, 0.1689], ["Ga", 0.6667, 0.1667, 0.1689], ["Ga", 0.8333, 0.5, 0.1689], ["Ga", 0.0, 0.8333, 0.1689], ["Ga", 1.0, 0.3333, 0.1689], ["N", 0.0, 0.5, 0.1828], ["N", 0.1667, 0.8333, 0.1828], ["N", 0.0, 0.0, 0.1828], ["N", 0.1667, 0.3333, 0.1828], ["N", 0.3333, 0.6667, 0.1828], ["N", 0.3333, 0.1667, 0.1828], ["N", 0.5, 0.5, 0.1828], ["N", 0.6667, 0.8333, 0.1828], ["N", 0.5, 0.0, 0.1828], ["N", 0.6667, 0.3333, 0.1828], ["N", 0.8333, 0.6667, 0.1828], ["N", 0.8333, 0.1667, 0.1828], ["Ga", 0.0, 0.5, 0.2252], ["Ga", 0.1667, 0.8333, 0.2252], ["Ga", 0.0, 0.0, 0.2252], ["Ga", 0.1667, 0.3333, 0.2252], ["Ga", 0.3333, 0.6667, 0.2252], ["Ga", 0.3333, 0.1667, 0.2252], ["Ga", 0.5, 0.5, 0.2252], ["Ga", 0.6667, 0.8333, 0.2252], ["Ga", 0.5, 0.0, 0.2252], ["Ga", 0.6667, 0.3333, 0.2252], ["Ga", 0.8333, 0.6667, 0.2252], ["Ga", 0.8333, 0.1667, 0.2252], ["N", 0.1667, 0.6667, 0.2391], ["N", 0.3333, 1.0, 0.2391], ["N", 0.1667, 0.1667, 0.2391], ["N", 0.3333, 0.5, 0.2391], ["N", 0.5, 0.8333, 0.2391], ["N", 0.5, 0.3333, 0.2391], ["N", 0.6667, 0.6667, 0.2391], ["N", 0.8333, 1.0, 0.2391], ["N", 0.6667, 0.1667, 0.2391], ["N", 0.8333, 0.5, 0.2391], ["N", 0.0, 0.8333, 0.2391], ["N", 1.0, 0.3333, 0.2391], ["H", 0.3333, 1.0, 0.2612], ["H", 0.1667, 0.1667, 0.2612], ["H", 0.3333, 0.5, 0.2612], ["H", 0.5, 0.8333, 0.2612], ["H", 0.6667, 0.6667, 0.2612], ["H", 0.6667, 0.1667, 0.2612], ["H", 0.8333, 0.5, 0.2612], ["H", 0.0, 0.8333, 0.2612], ["H", 1.0, 0.3333, 0.2612], ["O", 0.5886, 0.6594, 0.9019], ["Al", 0.1595, 0.1698, 0.947], ["Zr", 0.2494, 0.1306, 0.7312], ["N", 0.6966, 0.8731, 0.9564], ["O", 0.0454, 0.0427, 0.7439], ["O", 0.0088, 0.0209, 0.9617], ["O", 0.7247, 0.4863, 0.9104], ["O", 0.8836, 0.2649, 0.8164], ["O", 0.1495, 0.8893, 0.7328], ["O", 0.1748, 0.4792, 0.7794], ["O", 0.1085, 0.6753, 0.8272], ["O", 0.6354, 0.2575, 0.6479], ["Al", 0.1793, 0.1514, 0.6636], ["O", 0.9683, 0.4806, 0.7395], ["Zr", 0.5703, 0.8555, 0.7162], ["O", 0.6303, 0.123, 0.9115], ["O", 0.4854, 0.9184, 0.7493], ["Al", 0.2658, 0.6723, 0.8313], ["O", 0.6025, 0.4782, 0.8559], ["Al", 0.537, 0.8473, 0.8188], ["Al", 0.2058, 0.3776, 0.8618], ["O", 0.7253, 0.8254, 0.6454], ["N", 0.4256, 0.7883, 0.8541], ["Al", 0.0164, 0.883, 0.7619], ["O", 0.0257, 0.6484, 0.9099], ["Zr", 0.484, 0.1594, 0.9338], ["O", 0.5659, 0.5595, 0.9574], ["Al", 0.5424, 0.2707, 0.7826], ["Al", 0.0041, 0.6537, 0.6609], ["Al", 0.9708, 0.3304, 0.9452], ["O", 0.0859, 0.198, 0.8074], ["Al", 0.3078, 0.6375, 0.7674], ["Al", 0.6926, 0.5095, 0.9467], ["O", 0.7611, 0.106, 0.8575], ["O", 0.1663, 0.4854, 0.8381], ["Al", 0.8964, 0.047, 0.7574], ["Zr", 0.8495, 0.9812, 0.6722], ["O", 0.0291, 0.0089, 0.6461], ["O", 0.6799, 0.0136, 0.686], ["O", 0.7293, 0.9961, 0.7446], ["O", 0.5234, 0.372, 0.752], ["Al", 0.0014, 0.4661, 0.7037], ["O", 0.6871, 0.4967, 0.7043], ["O", 0.8508, 0.6594, 0.6504], ["O", 0.5725, 0.2028, 0.6981], ["O", 0.3408, 0.1934, 0.6431], ["O", 0.3825, 0.085, 0.7487], ["O", 0.8766, 0.3035, 0.6906], ["Al", 0.2489, 0.147, 0.8845], ["O", 0.3774, 0.7341, 0.7998], ["O", 0.9524, 0.7008, 0.7616], ["N", 0.6856, 0.2533, 0.7583], ["Al", 0.0256, 0.651, 0.9476], ["N", 0.8568, 0.6613, 0.8679], ["O", 0.0279, 0.6385, 0.6978], ["Al", 0.8839, 0.4958, 0.8926], ["Al", 0.9953, 0.4559, 0.8274], ["O", 0.8373, 0.6719, 0.8131], ["O", 0.53, 0.114, 0.8515], ["Al", 0.8671, 0.9457, 0.9361], ["O", 0.3386, 0.6825, 0.6495], ["O", 0.8691, 0.8982, 0.778], ["O", 0.9969, 0.5023, 0.6472], ["Al", 0.3276, 0.8273, 0.6644], ["O", 0.9384, 0.9813, 0.8349], ["Al", 0.6941, 0.1832, 0.8292], ["O", 0.1743, 0.985, 0.8632], ["Al", 0.679, 0.0347, 0.9409], ["N", 0.4853, 0.8162, 0.9134], ["O", 0.5106, 0.5179, 0.6494], ["O", 0.6322, 0.3371, 0.9602], ["N", 0.2778, 0.2581, 0.8527], ["O", 0.3189, 0.1781, 0.9594], ["O", 0.1192, 0.3054, 0.958], ["O", 0.8722, 0.4414, 0.8558], ["Al", 0.1268, 0.3085, 0.7767], ["O", 0.3124, 0.5095, 0.8855], ["O", 0.82, 0.1907, 0.9623], ["Zr", 0.015, 0.8134, 0.8866], ["Al", 0.5458, 0.7149, 0.9386], ["Al", 0.0556, 0.6768, 0.7365], ["Al", 0.7091, 0.1901, 0.6763], ["Al", 0.6857, 0.5923, 0.8854], ["O", 0.3767, 0.8529, 0.701], ["O", 0.4339, 0.615, 0.7476], ["O", 0.3698, 0.3946, 0.7049], ["O", 0.8369, 0.0688, 0.9169], ["O", 0.18, 0.321, 0.6479], ["O", 0.5172, 0.6773, 0.6922], ["Zr", 0.3447, 0.511, 0.6755], ["Al", 0.0207, 0.2913, 0.6706], ["O", 0.8677, 0.1683, 0.6473], ["O", 0.3424, 0.9518, 0.9134], ["O", 0.011, 0.4934, 0.9617], ["O", 0.9333, 0.497, 0.7952], ["O", 0.7794, 0.8284, 0.7017], ["Zr", 0.4827, 0.9635, 0.883], ["Al", 0.3237, 0.9018, 0.7368], ["O", 0.9156, 0.3523, 0.9093], ["O", 0.9522, 0.2298, 0.762], ["O", 0.2833, 0.1109, 0.6895], ["O", 0.258, 0.2998, 0.7561], ["Al", 0.9334, 0.1456, 0.8349], ["Al", 0.6304, 0.3373, 0.7262], ["Al", 0.4515, 0.1579, 0.6668], ["O", 0.4437, 0.9964, 0.6494], ["O", 0.1385, 0.1311, 0.9114], ["Al", 0.4461, 0.6803, 0.8845], ["O", 0.6205, 0.0294, 0.8032], ["O", 0.1016, 0.8984, 0.7968], ["O", 0.4276, 0.2103, 0.8949], ["Al", 0.3696, 0.8393, 0.9415], ["O", 0.1641, 0.8017, 0.6488], ["O", 0.6538, 0.7911, 0.8212], ["Al", 0.4131, 0.447, 0.7419], ["Al", 0.9983, 0.6889, 0.7994], ["Zr", 0.1659, 0.0763, 0.8225], ["O", 0.8623, 0.6353, 0.9612], ["Zr", 0.6829, 0.6371, 0.679], ["Al", 0.7643, 0.5162, 0.8357], ["O", 0.1871, 0.7923, 0.9597], ["O", 0.0412, 0.1542, 0.688], ["O", 0.0225, 0.2456, 0.8672], ["O", 0.2251, 0.7197, 0.7492], ["O", 0.1435, 0.4516, 0.6906], ["Al", 0.8193, 0.8272, 0.8138], ["Al", 0.6328, 0.0644, 0.7645], ["Al", 0.8668, 0.1908, 0.8887], ["Zr", 0.4796, 0.2712, 0.8465], ["N", 0.6522, 0.3344, 0.8167], ["Al", 0.8846, 0.3592, 0.7687], ["N", 0.5062, 0.0074, 0.9598], ["O", 0.9023, 0.8394, 0.9148], ["O", 0.3785, 0.1839, 0.8054], ["O", 0.3828, 0.6918, 0.96]]}, "structure_after_r2scan": {"lattice_angstrom": [[9.567, 5.524, 0.0], [-9.567, 5.524, 0.0], [0.0, 0.0, 46.126]], "sites_fractional": [["Ga", 0.9995, 0.4965, 0.6076], ["Ga", 0.1639, 0.8297, 0.608], ["Ga", 0.0012, 0.9973, 0.6067], ["Ga", 0.1681, 0.332, 0.6069], ["Ga", 0.3328, 0.6672, 0.6092], ["Ga", 0.3341, 0.1695, 0.6044], ["Ga", 0.5009, 0.4988, 0.6097], ["Ga", 0.6708, 0.8311, 0.6082], ["Ga", 0.4946, 0.0012, 0.61], ["Ga", 0.6653, 0.324, 0.6103], ["Ga", 0.8302, 0.6619, 0.6092], ["Ga", 0.8369, 0.1646, 0.6075], ["N", 0.1674, 0.6653, 0.5939], ["N", 0.3292, 0.9973, 0.5938], ["N", 0.1654, 0.1663, 0.5926], ["N", 0.3352, 0.5014, 0.5952], ["N", 0.502, 0.8354, 0.5964], ["N", 0.5063, 0.3364, 0.5943], ["N", 0.6663, 0.6627, 0.5944], ["N", 0.8351, 0.9983, 0.5936], ["N", 0.666, 0.1596, 0.5948], ["N", 0.829, 0.494, 0.5952], ["N", 0.9973, 0.8275, 0.5946], ["N", 0.002, 0.3323, 0.5938], ["Ga", 0.167, 0.6665, 0.552], ["Ga", 0.3328, 0.999, 0.5517], ["Ga", 0.1661, 0.1667, 0.5511], ["Ga", 0.3341, 0.5007, 0.5525], ["Ga", 0.5006, 0.8342, 0.553], ["Ga", 0.5025, 0.3353, 0.5521], ["Ga", 0.6668, 0.6658, 0.5523], ["Ga", 0.8335, 0.9999, 0.5518], ["Ga", 0.6663, 0.1657, 0.5524], ["Ga", 0.8319, 0.4989, 0.5527], ["Ga", 0.9995, 0.8321, 0.5521], ["Ga", 0.0003, 0.3334, 0.5518], ["N", 0.0, 0.5, 0.5381], ["N", 0.1667, 0.8333, 0.5381], ["N", 0.0, 0.0, 0.5381], ["N", 0.1667, 0.3333, 0.5381], ["N", 0.3333, 0.6667, 0.5381], ["N", 0.3333, 0.1667, 0.5381], ["N", 0.5, 0.5, 0.5381], ["N", 0.6667, 0.8333, 0.5381], ["N", 0.5, 0.0, 0.5381], ["N", 0.6667, 0.3333, 0.5381], ["N", 0.8333, 0.6667, 0.5381], ["N", 0.8333, 0.1667, 0.5381], ["Ga", 0.0, 0.5, 0.4957], ["Ga", 0.1667, 0.8333, 0.4957], ["Ga", 0.0, 0.0, 0.4957], ["Ga", 0.1667, 0.3333, 0.4957], ["Ga", 0.3333, 0.6667, 0.4957], ["Ga", 0.3333, 0.1667, 0.4957], ["Ga", 0.5, 0.5, 0.4957], ["Ga", 0.6667, 0.8333, 0.4957], ["Ga", 0.5, 0.0, 0.4957], ["Ga", 0.6667, 0.3333, 0.4957], ["Ga", 0.8333, 0.6667, 0.4957], ["Ga", 0.8333, 0.1667, 0.4957], ["N", 0.1667, 0.6667, 0.4818], ["N", 0.3333, 1.0, 0.4818], ["N", 0.1667, 0.1667, 0.4818], ["N", 0.3333, 0.5, 0.4818], ["N", 0.5, 0.8333, 0.4818], ["N", 0.5, 0.3333, 0.4818], ["N", 0.6667, 0.6667, 0.4818], ["N", 0.8333, 1.0, 0.4818], ["N", 0.6667, 0.1667, 0.4818], ["N", 0.8333, 0.5, 0.4818], ["N", 0.0, 0.8333, 0.4818], ["N", 1.0, 0.3333, 0.4818], ["Ga", 0.1667, 0.6667, 0.4394], ["Ga", 0.3333, 1.0, 0.4394], ["Ga", 0.1667, 0.1667, 0.4394], ["Ga", 0.3333, 0.5, 0.4394], ["Ga", 0.5, 0.8333, 0.4394], ["Ga", 0.5, 0.3333, 0.4394], ["Ga", 0.6667, 0.6667, 0.4394], ["Ga", 0.8333, 1.0, 0.4394], ["Ga", 0.6667, 0.1667, 0.4394], ["Ga", 0.8333, 0.5, 0.4394], ["Ga", 0.0, 0.8333, 0.4394], ["Ga", 1.0, 0.3333, 0.4394], ["N", 0.0, 0.5, 0.4255], ["N", 0.1667, 0.8333, 0.4255], ["N", 0.0, 0.0, 0.4255], ["N", 0.1667, 0.3333, 0.4255], ["N", 0.3333, 0.6667, 0.4255], ["N", 0.3333, 0.1667, 0.4255], ["N", 0.5, 0.5, 0.4255], ["N", 0.6667, 0.8333, 0.4255], ["N", 0.5, 0.0, 0.4255], ["N", 0.6667, 0.3333, 0.4255], ["N", 0.8333, 0.6667, 0.4255], ["N", 0.8333, 0.1667, 0.4255], ["Ga", 0.0, 0.5, 0.3831], ["Ga", 0.1667, 0.8333, 0.3831], ["Ga", 0.0, 0.0, 0.3831], ["Ga", 0.1667, 0.3333, 0.3831], ["Ga", 0.3333, 0.6667, 0.3831], ["Ga", 0.3333, 0.1667, 0.3831], ["Ga", 0.5, 0.5, 0.3831], ["Ga", 0.6667, 0.8333, 0.3831], ["Ga", 0.5, 0.0, 0.3831], ["Ga", 0.6667, 0.3333, 0.3831], ["Ga", 0.8333, 0.6667, 0.3831], ["Ga", 0.8333, 0.1667, 0.3831], ["N", 0.1667, 0.6667, 0.3692], ["N", 0.3333, 1.0, 0.3692], ["N", 0.1667, 0.1667, 0.3692], ["N", 0.3333, 0.5, 0.3692], ["N", 0.5, 0.8333, 0.3692], ["N", 0.5, 0.3333, 0.3692], ["N", 0.6667, 0.6667, 0.3692], ["N", 0.8333, 1.0, 0.3692], ["N", 0.6667, 0.1667, 0.3692], ["N", 0.8333, 0.5, 0.3692], ["N", 0.0, 0.8333, 0.3692], ["N", 1.0, 0.3333, 0.3692], ["H", 0.3333, 1.0, 0.3471], ["H", 0.1667, 0.1667, 0.3471], ["H", 0.3333, 0.5, 0.3471], ["H", 0.5, 0.8333, 0.3471], ["H", 0.6667, 0.6667, 0.3471], ["H", 0.6667, 0.1667, 0.3471], ["H", 0.8333, 0.5, 0.3471], ["H", 0.0, 0.8333, 0.3471], ["H", 1.0, 0.3333, 0.3471], ["Ga", 0.9999, 0.4997, 0.0028], ["Ga", 0.1722, 0.8336, 0.9997], ["Ga", 0.9969, 0.0018, 0.0015], ["Ga", 0.1606, 0.3358, 0.9996], ["Ga", 0.3392, 0.671, 0.999], ["Ga", 0.3311, 0.1708, 0.0002], ["Ga", 0.5052, 0.5088, 0.9979], ["Ga", 0.6712, 0.8424, 0.9969], ["Ga", 0.4994, 0.0015, 0.9997], ["Ga", 0.6609, 0.3302, 0.0005], ["Ga", 0.836, 0.667, 0.0012], ["Ga", 0.8282, 0.1678, 0.0016], ["N", 0.1698, 0.6666, 0.0144], ["N", 0.3311, 0.0033, 0.0137], ["N", 0.1648, 0.1708, 0.0138], ["N", 0.3336, 0.4998, 0.0119], ["N", 0.5036, 0.8363, 0.0142], ["N", 0.4975, 0.3387, 0.0136], ["N", 0.6715, 0.6737, 0.0131], ["N", 0.833, 0.0039, 0.0146], ["N", 0.6629, 0.1684, 0.0151], ["N", 0.8304, 0.4971, 0.0146], ["N", 0.0036, 0.835, 0.0129], ["N", 0.9977, 0.3333, 0.015], ["Ga", 0.1682, 0.6672, 0.0564], ["Ga", 0.3334, 0.0005, 0.056], ["Ga", 0.1668, 0.1676, 0.0562], ["Ga", 0.3338, 0.5002, 0.0553], ["Ga", 0.5013, 0.834, 0.0558], ["Ga", 0.4996, 0.3346, 0.0559], ["Ga", 0.667, 0.6683, 0.0556], ["Ga", 0.8321, 0.9996, 0.0564], ["Ga", 0.6657, 0.1667, 0.0567], ["Ga", 0.8323, 0.499, 0.0567], ["Ga", 0.001, 0.8335, 0.0561], ["Ga", 0.9998, 0.3328, 0.0569], ["N", 0.0, 0.5, 0.0702], ["N", 0.1667, 0.8333, 0.0702], ["N", 0.0, 0.0, 0.0702], ["N", 0.1667, 0.3333, 0.0702], ["N", 0.3333, 0.6667, 0.0702], ["N", 0.3333, 0.1667, 0.0702], ["N", 0.5, 0.5, 0.0702], ["N", 0.6667, 0.8333, 0.0702], ["N", 0.5, 0.0, 0.0702], ["N", 0.6667, 0.3333, 0.0702], ["N", 0.8333, 0.6667, 0.0702], ["N", 0.8333, 0.1667, 0.0702], ["Ga", 0.0, 0.5, 0.1126], ["Ga", 0.1667, 0.8333, 0.1126], ["Ga", 0.0, 0.0, 0.1126], ["Ga", 0.1667, 0.3333, 0.1126], ["Ga", 0.3333, 0.6667, 0.1126], ["Ga", 0.3333, 0.1667, 0.1126], ["Ga", 0.5, 0.5, 0.1126], ["Ga", 0.6667, 0.8333, 0.1126], ["Ga", 0.5, 0.0, 0.1126], ["Ga", 0.6667, 0.3333, 0.1126], ["Ga", 0.8333, 0.6667, 0.1126], ["Ga", 0.8333, 0.1667, 0.1126], ["N", 0.1667, 0.6667, 0.1265], ["N", 0.3333, 1.0, 0.1265], ["N", 0.1667, 0.1667, 0.1265], ["N", 0.3333, 0.5, 0.1265], ["N", 0.5, 0.8333, 0.1265], ["N", 0.5, 0.3333, 0.1265], ["N", 0.6667, 0.6667, 0.1265], ["N", 0.8333, 1.0, 0.1265], ["N", 0.6667, 0.1667, 0.1265], ["N", 0.8333, 0.5, 0.1265], ["N", 0.0, 0.8333, 0.1265], ["N", 1.0, 0.3333, 0.1265], ["Ga", 0.1667, 0.6667, 0.1689], ["Ga", 0.3333, 1.0, 0.1689], ["Ga", 0.1667, 0.1667, 0.1689], ["Ga", 0.3333, 0.5, 0.1689], ["Ga", 0.5, 0.8333, 0.1689], ["Ga", 0.5, 0.3333, 0.1689], ["Ga", 0.6667, 0.6667, 0.1689], ["Ga", 0.8333, 1.0, 0.1689], ["Ga", 0.6667, 0.1667, 0.1689], ["Ga", 0.8333, 0.5, 0.1689], ["Ga", 0.0, 0.8333, 0.1689], ["Ga", 1.0, 0.3333, 0.1689], ["N", 0.0, 0.5, 0.1828], ["N", 0.1667, 0.8333, 0.1828], ["N", 0.0, 0.0, 0.1828], ["N", 0.1667, 0.3333, 0.1828], ["N", 0.3333, 0.6667, 0.1828], ["N", 0.3333, 0.1667, 0.1828], ["N", 0.5, 0.5, 0.1828], ["N", 0.6667, 0.8333, 0.1828], ["N", 0.5, 0.0, 0.1828], ["N", 0.6667, 0.3333, 0.1828], ["N", 0.8333, 0.6667, 0.1828], ["N", 0.8333, 0.1667, 0.1828], ["Ga", 0.0, 0.5, 0.2252], ["Ga", 0.1667, 0.8333, 0.2252], ["Ga", 0.0, 0.0, 0.2252], ["Ga", 0.1667, 0.3333, 0.2252], ["Ga", 0.3333, 0.6667, 0.2252], ["Ga", 0.3333, 0.1667, 0.2252], ["Ga", 0.5, 0.5, 0.2252], ["Ga", 0.6667, 0.8333, 0.2252], ["Ga", 0.5, 0.0, 0.2252], ["Ga", 0.6667, 0.3333, 0.2252], ["Ga", 0.8333, 0.6667, 0.2252], ["Ga", 0.8333, 0.1667, 0.2252], ["N", 0.1667, 0.6667, 0.2391], ["N", 0.3333, 1.0, 0.2391], ["N", 0.1667, 0.1667, 0.2391], ["N", 0.3333, 0.5, 0.2391], ["N", 0.5, 0.8333, 0.2391], ["N", 0.5, 0.3333, 0.2391], ["N", 0.6667, 0.6667, 0.2391], ["N", 0.8333, 1.0, 0.2391], ["N", 0.6667, 0.1667, 0.2391], ["N", 0.8333, 0.5, 0.2391], ["N", 0.0, 0.8333, 0.2391], ["N", 1.0, 0.3333, 0.2391], ["H", 0.3333, 1.0, 0.2612], ["H", 0.1667, 0.1667, 0.2612], ["H", 0.3333, 0.5, 0.2612], ["H", 0.5, 0.8333, 0.2612], ["H", 0.6667, 0.6667, 0.2612], ["H", 0.6667, 0.1667, 0.2612], ["H", 0.8333, 0.5, 0.2612], ["H", 0.0, 0.8333, 0.2612], ["H", 1.0, 0.3333, 0.2612], ["O", 0.5763, 0.6581, 0.902], ["Al", 0.1521, 0.1727, 0.9473], ["Zr", 0.2249, 0.1292, 0.7303], ["N", 0.6894, 0.8728, 0.956], ["O", 0.0229, 0.0404, 0.7438], ["O", 0.0008, 0.0235, 0.9617], ["O", 0.708, 0.4791, 0.9109], ["O", 0.8652, 0.2676, 0.8145], ["O", 0.1239, 0.8832, 0.7322], ["O", 0.1507, 0.4768, 0.7798], ["O", 0.0916, 0.6817, 0.8285], ["O", 0.6276, 0.2549, 0.6482], ["Al", 0.1735, 0.1559, 0.6635], ["O", 0.9476, 0.4767, 0.7419], ["Zr", 0.5489, 0.8593, 0.7161], ["O", 0.6175, 0.1227, 0.9112], ["O", 0.4637, 0.9207, 0.7491], ["Al", 0.2469, 0.6748, 0.832], ["O", 0.5862, 0.4756, 0.8564], ["Al", 0.5165, 0.8463, 0.8188], ["Al", 0.1903, 0.3792, 0.8615], ["O", 0.7201, 0.8291, 0.6461], ["N", 0.4079, 0.7891, 0.8544], ["Al", 0.9937, 0.8804, 0.7616], ["O", 0.0149, 0.6424, 0.9098], ["Zr", 0.473, 0.1594, 0.9332], ["O", 0.5561, 0.5568, 0.9579], ["Al", 0.527, 0.2741, 0.7834], ["Al", 0.9922, 0.6416, 0.6615], ["Al", 0.9621, 0.3297, 0.945], ["O", 0.069, 0.2007, 0.8071], ["Al", 0.2846, 0.6348, 0.768], ["Al", 0.6812, 0.506, 0.9471], ["O", 0.7479, 0.1092, 0.8566], ["O", 0.1485, 0.4886, 0.8386], ["Al", 0.8739, 0.044, 0.7575], ["Zr", 0.8455, 0.9848, 0.673], ["O", 0.0236, 0.0124, 0.6462], ["O", 0.6689, 0.0142, 0.6862], ["O", 0.7064, 0.9934, 0.7448], ["O", 0.5095, 0.3762, 0.7531], ["Al", 0.9909, 0.4585, 0.7072], ["O", 0.6734, 0.4955, 0.705], ["O", 0.8411, 0.6511, 0.6505], ["O", 0.5619, 0.2035, 0.6986], ["O", 0.3361, 0.1985, 0.6431], ["O", 0.3565, 0.0833, 0.7475], ["O", 0.8682, 0.3021, 0.6914], ["Al", 0.2298, 0.1466, 0.8843], ["O", 0.356, 0.7333, 0.8], ["O", 0.931, 0.6985, 0.7624], ["N", 0.6652, 0.2527, 0.7594], ["Al", 0.0152, 0.6482, 0.9474], ["N", 0.8424, 0.6516, 0.8692], ["O", 0.0123, 0.6274, 0.6986], ["Al", 0.8686, 0.4932, 0.8926], ["Al", 0.9778, 0.4569, 0.8281], ["O", 0.8183, 0.6747, 0.8145], ["O", 0.5133, 0.112, 0.8518], ["Al", 0.8605, 0.9477, 0.9354], ["O", 0.3321, 0.6836, 0.6498], ["O", 0.8455, 0.8948, 0.7778], ["O", 0.9914, 0.4943, 0.6468], ["Al", 0.3146, 0.8254, 0.6642], ["O", 0.9186, 0.9835, 0.8342], ["Al", 0.6755, 0.1829, 0.8292], ["O", 0.1542, 0.9853, 0.8631], ["Al", 0.6675, 0.0329, 0.94], ["N", 0.4756, 0.818, 0.9131], ["O", 0.5024, 0.5227, 0.6499], ["O", 0.6233, 0.3341, 0.9606], ["N", 0.2607, 0.2583, 0.8527], ["O", 0.3102, 0.1775, 0.9597], ["O", 0.1123, 0.3077, 0.9587], ["O", 0.8535, 0.4333, 0.8564], ["Al", 0.1068, 0.3076, 0.7761], ["O", 0.2981, 0.5106, 0.8853], ["O", 0.813, 0.1883, 0.9621], ["Zr", 0.0043, 0.8065, 0.8861], ["Al", 0.5367, 0.7162, 0.9381], ["Al", 0.0332, 0.6739, 0.7371], ["Al", 0.6991, 0.1913, 0.6774], ["Al", 0.6702, 0.5867, 0.8859], ["O", 0.3591, 0.8514, 0.7009], ["O", 0.4088, 0.6103, 0.7481], ["O", 0.3578, 0.393, 0.7054], ["O", 0.8226, 0.0651, 0.9156], ["O", 0.1748, 0.326, 0.6481], ["O", 0.5114, 0.6807, 0.6935], ["Zr", 0.338, 0.5143, 0.6766], ["Al", 0.0139, 0.2965, 0.6704], ["O", 0.8646, 0.1703, 0.6473], ["O", 0.327, 0.9491, 0.9139], ["O", 0.0014, 0.4915, 0.9619], ["O", 0.9113, 0.501, 0.7973], ["O", 0.7868, 0.8297, 0.7009], ["Zr", 0.4652, 0.9618, 0.8829], ["Al", 0.2999, 0.9008, 0.7367], ["O", 0.9026, 0.3497, 0.9097], ["O", 0.9319, 0.2266, 0.7617], ["O", 0.2723, 0.1094, 0.6892], ["O", 0.2384, 0.2982, 0.7559], ["Al", 0.916, 0.1479, 0.8339], ["Al", 0.6139, 0.3371, 0.7271], ["Al", 0.4407, 0.1566, 0.6673], ["O", 0.4309, 0.9945, 0.6494], ["O", 0.127, 0.1429, 0.9116], ["Al", 0.4327, 0.6806, 0.8843], ["O", 0.6003, 0.0276, 0.8033], ["O", 0.0812, 0.8991, 0.7965], ["O", 0.4081, 0.2041, 0.895], ["Al", 0.3592, 0.8391, 0.9413], ["O", 0.1503, 0.7933, 0.6489], ["O", 0.6326, 0.7896, 0.8218], ["Al", 0.3958, 0.4456, 0.7427], ["Al", 0.9795, 0.6929, 0.8004], ["Zr", 0.1484, 0.0793, 0.822], ["O", 0.8521, 0.6316, 0.9613], ["Zr", 0.6782, 0.6406, 0.6797], ["Al", 0.7481, 0.5133, 0.8357], ["O", 0.1761, 0.7893, 0.9599], ["O", 0.0375, 0.1591, 0.688], ["O", 0.0066, 0.2478, 0.8661], ["O", 0.2046, 0.7185, 0.7493], ["O", 0.1349, 0.4515, 0.6921], ["Al", 0.7984, 0.8279, 0.8139], ["Al", 0.6112, 0.064, 0.7649], ["Al", 0.8528, 0.1906, 0.8881], ["Zr", 0.4622, 0.2695, 0.8467], ["N", 0.6339, 0.3327, 0.8175], ["Al", 0.8634, 0.3564, 0.7717], ["N", 0.4962, 0.0069, 0.9596], ["O", 0.9029, 0.8429, 0.9153], ["O", 0.3612, 0.1846, 0.8055], ["O", 0.3756, 0.693, 0.9598]]}, "definitions": "The barrier for holes is the channel's valence edge less the insulator's, and that for electrons is the insulator's conduction edge less the channel's. By our own rule, the glass's valence edge passes over one filled level for every 20 anions, which in oxides usually puts it 0.2 to 0.7 eV under the highest, and with nitrogen can put it further. Its conduction edge passes over up to as many empty levels that are spread over fewer than ten atoms.", "notes_on_the_results": {"known_limit": "Against 12 measured cases on GaN and SiC, ten of this method's conduction edges were within about 0.8 eV, as often high as low. MgO's was about 3 eV too low, and that of an oxide of Al and Ti 1.5 eV too high. So a change in the barrier for electrons between insulators was no better than predicting none. "}, "run_times": ["r²SCAN and HSE06 on the channel's crystal (4 atoms): 11 s on 16 vCPUs (Intel Xeon).", "melt, quench and vibrations of the glass with PET-MAD, 6 runs (116 atoms): 2,374 to 2,609 s each on 4 vCPUs (AMD EPYC).", "r²SCAN relaxation of the glass in the DFT code, 6 runs (116 atoms): 86 to 431 s each on 16 vCPUs (AMD EPYC, Intel Xeon).", "levels of the glass in the DFT code, once with HSE06 and twice with dielectric-dependent PBE0, 6 runs (116 atoms): 149 to 804 s each on 16 vCPUs (AMD EPYC, Intel Xeon).", "melt and quench of the insulator on the channel with PET-MAD, 10 runs (303 atoms): 665 to 1,702 s each on 16 vCPUs (AMD EPYC, Intel Xeon).", "r²SCAN relaxation of the stack in the DFT code, 10 runs (393 atoms): 339 to 525 s each on 16 vCPUs (AMD EPYC, Intel Xeon)."]}